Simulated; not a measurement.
{"formula": "C12H12Cl3NO2", "space_group": "P-1", "property": "refractive index and optical absorption", "method": {"name": "r²SCAN+rVV10 by independent particles, moved to HSE06's gap, without excitons, local fields, phonons or spin–orbit coupling", "program": "dft", "known_error": "In our tests on three crystals of molecules or rare-gas atoms the refractive index was 6 to 9% too high, partly because their relaxed cells are denser than the measured ones."}, "notes": ["Local fields, which are strong in a molecule or a molecular ion, would lower the index most along its bonds, and can halve the birefringence, though they hardly changed a carbonate's.", "The onsets rest on HSE06's gap, which is too narrow in such crystals, and leave out excitons, which lower a real edge and so take back much of that error, or reverse it. In our two tests, that gap lay 0.3 and 0.4 eV above the measured edge of absorption.", "Coordinates of k are in the reciprocal axes of the conventional cell."], "caution": "The crystal's structure or ground state is in some doubt; see the notes after the results.", "structure": {"cell": {"a": 6.79, "b": 9.192, "c": 10.514, "alpha": 71.54, "beta": 84.14, "gamma": 83.84}, "sites": [["C", "2i", 0.0279, 0.4507, 0.2861], ["C", "2i", 0.0371, 0.7744, 0.5038], ["C", "2i", 0.0607, 0.4349, 0.8386], ["C", "2i", 0.1224, 0.659, 0.6281], ["C", "2i", 0.2196, 0.101, 0.9716], ["C", "2i", 0.2711, 0.937, 0.0153], ["C", "2i", 0.2739, 0.1963, 0.8449], ["C", "2i", 0.3041, 0.5641, 0.5903], ["C", "2i", 0.371, 0.8682, 0.9121], ["C", "2i", 0.3683, 0.1213, 0.7416], ["C", "2i", 0.3888, 0.4496, 0.7144], ["C", "2i", 0.4195, 0.9536, 0.7851], ["H", "2i", -0.0165, 0.7155, 0.4401], ["H", "2i", 0.0469, 0.6464, 0.1079], ["H", "2i", 0.0812, 0.5149, 0.3459], ["H", "2i", 0.0875, 0.1525, 0.4698], ["H", "2i", 0.0994, 0.4969, 0.9051], ["H", "2i", 0.1504, 0.8486, 0.4436], ["H", "2i", 0.1579, 0.3876, 0.2521], ["H", "2i", 0.1704, 0.7227, 0.6907], ["H", "2i", 0.2629, 0.5021, 0.5247], ["H", "2i", 0.4188, 0.6394, 0.5351], ["H", "2i", 0.4364, 0.5133, 0.7768], ["H", "2i", 0.5172, 0.3786, 0.6916], ["O", "2i", 0.2443, 0.8552, 0.1323], ["O", "2i", 0.3857, 0.1953, 0.6234], ["N", "2i", 0.2387, 0.3505, 0.7988], ["Cl", "2i", 0.1141, 0.1708, 0.0996], ["Cl", "2i", 0.4162, 0.6734, 0.9659], ["Cl", "2i", 0.474, 0.1212, 0.3367]], "relaxed_in": "r²SCAN+rVV10", "starting_structure": "a measured one from the Crystallography Open Database"}, "values": {"refractive_index_at_long_wavelengths": 1.9, "electronic_permittivity": 3.68, "refractive_index_at_589_nm": 1.36, "refractive_index_at_589_nm_by_polarisation": {"at 57° from a": 0.0, "at 25° from c": 1.97, "at 36° from a": 2.1}, "birefringence_at_long_wavelengths": 0.595, "birefringence_at_589_nm": 2.092, "abbe_number": null, "onset_of_direct_absorption_at_1_per_μm_eV": 1.79, "onset_above_band_gap_eV": 0.05, "onset_of_direct_absorption_at_10_per_μm_eV": 1.85, "direct_absorption_at_589_nm_per_μm": null, "efficiency_of_an_ideal_solar_cell_0.5_μm_thick_by_direct_absorption_percent": 16.4}, "ground_state": {"method": "r²SCAN+rVV10", "program": "dft", "energy_above_hull_meV_per_atom": 303, "magnetic_order": "none"}, "notes_on_the_results": {"notes": ["Every transition is moved up by 0.70 eV, which makes the least direct gap 1.79 eV, as in HSE06. The band gap in HSE06 is 1.75 eV, and without phonons nothing is absorbed between the two.", "The transition across r²SCAN+rVV10's least direct gap, at a point near k = (0.15, −0.22, 0.4), is forbidden or nearly so: its Kane energy 2|p|²/m is under 0.01 eV. No transition at that point up to 3.0 eV higher has a mean Kane energy of 1 eV. But absorption is strong just above that gap, so the transition across the least direct gap doesn't describe the edge.", "Some polarisation reaches 1 per μm at 1.79 eV, and each has done so by 2.29 eV. But they don't all reach it at once until 3.69 eV.", "Up to 9 eV, the mean ε₂, smoothed by 0.1 eV, has 8 peaks, of which the lowest in energy and the most prominent are 3.7 at 1.9 eV, 2.1 at 3.6 eV, 1.9 at 4.6 eV and 1.9 at 5.4 eV.", "Light of 589 nm lies above the direct gap, so the index there is the real part of a complex one, which we haven't tested and which can change fast with the wavelength. The mean index doesn't rise from 656 nm to 486, where it is 2.66 and 1.77, so it has no Abbe number.", "The mean indices, the absorption, its onsets and the efficiency are from n and k averaged over the three principal polarisations, whose permittivities are the eigenvalues of the complex tensor. The electronic permittivity is the mean of those eigenvalues in the static limit, and so needn't be the mean index squared. At 589 nm the three polarisations have indices of 0.00, 1.97 and 2.10, and coefficients 4πk/λ of 17, 0.10 and 0.18 per μm. The onsets that are given for single polarisations are for linear ones, which needn't be these. Where the polarisations differ much, a real film or powder can be far from their mean, depending on its grains' size and orientation. For the first polarisation, ε₁ is negative, and a flat face would reflect 99% of the light, so the coefficient says how fast light dies away inside the crystal, and not how much of a beam is absorbed. No mean absorption is given at that wavelength, since at least one polarisation both absorbs and has a negative ε₁, with a reflectance of over 90%, so its coefficient is no fair measure of its absorption. Strong transitions at lower photon energies push at least one polarisation's ε₁ near or below zero there. Local fields and those transitions' lifetimes would move and weaken that resonance, so the values at this wavelength are only rough.", "Sunlight (AM1.5G) offers 21.2 mA/cm² above the band gap of 1.75 eV, of which a film 500 nm thick on a mirror, with no reflection at its front, absorbs 12.4. With only the radiative loss of a perfect absorber with that gap, a film's efficiency would be 16.4%.", "At photon energies where a polarisation has a negative ε₁ and an ε₂ under 0.05, it reflects light and hardly absorbs it, so its k counts as zero in the absorption, the onsets and the efficiency. That holds for a uniform film, and for these smeared lines, which have no far tails. Lines with tails could absorb much of that light, and so could a film of very fine grains, unless all three ε₁ are negative. Counting that k would raise the efficiency from 16.4 to 18.2%.", "The remaining notes are on the crystal's structure and ground state.", "Its volume ends 5% smaller than in the measured structure from which it began. The calculation leaves out thermal and zero-point expansion.", "In our tests on crystals of molecules, so narrow a gap in r²SCAN+rVV10 was typically 25 to 40% narrower than HSE06's, which may itself be too narrow."]}, "run_times": {"this_property": ["HSE06 single point with band energies (60 atoms, 18 k-points, bands at 7 k-points): 53 s on 32 vCPUs (AMD EPYC).", "r²SCAN+rVV10 single point with independent-particle optics (60 atoms, 36 k-points, 246 bands, k·p interpolation between the k-points): 38 s on 16 vCPUs (AMD EPYC).", "r²SCAN+rVV10 single point with independent-particle optics (60 atoms, 36 k-points, 1 k-point for the optics, 72 empty bands): 75 s on 16 vCPUs (Intel Xeon).", "Together these used 58 vCPU-minutes."]}}